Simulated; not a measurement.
{"formula": "LaMgGe2", "space_group": "Pnma", "property": "optical response and colour of a metal", "method": {"name": "r²SCAN", "program": "dft", "known_error": "In our tests on 21 metals, its reflectance near 633 nm missed the measured one by 4 percentage points in the median, but by 19 to 28 in copper, TiN and AuAl₂, and in an earlier test by 38 in VN."}, "notes": ["The spectrum is that of independent particles, without local fields or spin–orbit coupling. The free electrons' damping isn't calculated, but taken as 0.1 eV. The transitions between bands are smeared by 0.1 eV, and their lifetimes, which would smooth peaks and dips, are left out.", "A reflectance is a flat surface's at normal incidence, and the colour is that of its mirror reflection in daylight. They and ε are means over polarisations. The film is free-standing and has that mean ε, and the sunlight is AM1.5G. The sphere is far smaller than the wavelength, and a value for a range is a mean over photon energy. The dip is the lowest clear local minimum from 390 to 750 nm, and its place is only rough.", "r²SCAN misplaces the f levels of La, so the transitions from or to them are unreliable.", "The lowest plasmon is taken as the first energy at which ε₁ rises through zero with an ε₂ under 2, or under 5 if that zero is sharp. The strongest peak of energy loss can lie far higher. Over 8 eV ε₁ often grazes zero, so the plasmon can be many eV wide, and another zero could have counted. Its energy hasn't been tested against measurement."], "caution": "The crystal's structure or ground state is in some doubt; see the notes after the results.", "values": {"unscreened_plasma_energy_of_free_electrons_eV": 2.7, "least_unscreened_plasma_energy_over_polarisations_eV": 1.97, "polarisation_of_plasmon_and_onset": "along b", "lowest_plasmon_eV": 13.77, "interband_onset_eV": null, "reflectance_percent": {"450 nm": 51, "550 nm": 46, "633 nm": 46, "650 nm": 47}, "permittivity_at_633_nm": {"ε1": 5.8, "ε2": 17}, "dip_in_reflectance": {"wavelength_nm": 570, "reflectance_percent": 45}, "interband_ε2": {"0.5 eV": 46, "0.75 eV": 42, "1 eV": 33, "1.25 eV": 19, "1.5 eV": 18, "2 eV": 17, "3 eV": 20, "5 eV": 8.0}, "colour_CIELAB": {"L*": 74, "a*": 2, "b*": -4, "C*": 5}, "sunlight_absorbed_by_an_opaque_piece_percent": 48, "daylight_through_a_10_nm_film_percent": 26, "width_of_hyperbolic_range_eV": 0.0, "absorption_of_a_small_sphere_in_water_um2_per_um3": {"400 to 700 nm": 11, "700 to 1350 nm": 5.9}, "mean_interband_ε2_from_800_to_2500_nm": 30}, "structure": {"cell": {"a": 8.245, "b": 4.014, "c": 11.073}, "sites": [["La", "4c", 0.1222, 0.25, 0.1413], ["Mg", "4c", 0.4933, 0.25, 0.8931], ["Ge", "4c", 0.1739, 0.25, 0.8101], ["Ge", "4c", 0.2423, 0.25, 0.4442]], "relaxed_in": "r²SCAN", "starting_structure": "a calculated one from the Alexandria database"}, "ground_state": {"method": "r²SCAN", "program": "dft", "energy_above_hull_meV_per_atom": 53, "magnetic_order": "none"}, "notes_on_the_results": {"notes": ["The free electrons' plasma energy is 2.70 eV (2.0 along a, 3.7 along b and 2.0 along c). The plasmon is given for light polarised along b, where the crystal conducts best. That polarisation's ε₁ first rises through zero at 1.66 eV, but with an ε₂ of 15 that is too damped to count as a plasmon. The lowest zero that is sharp, or has little loss, is the plasmon at 13.77 eV.", "Up to 8 eV, the mean ε₂ of the transitions between bands has a local peak of 21 at 3.0 eV. For light polarised along b, the ε₂ of the transitions between bands is already over 1 at 0.3 eV, the lowest energy that is looked at, so no onset is given. A clear window, in which it stays under 1 just above the plasmon, is looked for only where the plasmon lies under 5 eV.", "At 633 nm, depending on the polarisation, it reflects 48% along a, 42% along b and 49% along c, a contrast of 8 points by the unrounded values.", "The absorption of a small sphere of it in water has no strong, clear peak between 0.5 and 5 eV, but rises to 66 μm² per μm³ by 5 eV. The sphere's plasmon needs ε₁ near −3.5 and a small ε₂.", "From 0.3 eV, the lowest energy that is looked at, to 1.66 eV, ε₁ is negative for one polarisation and positive for another, and that is the widest of several such stretches. But to count as hyperbolic it has to be larger in size than ε₂ in both, and no such range is 0.05 eV wide. Within that stretch it comes nearest at 0.54 eV, where ε is 23 + 34i along a, −38 + 55i along b and 9.7 + 49i along c.", "The remaining notes are on the crystal's structure and ground state.", "Another structure of this formula, one built by analogy with a form of LaMgSi₂, in space group I4_1/amd, lies 44 meV per atom below the crystal."]}, "run_times": {"this_property": ["r²SCAN single point with independent-particle optics (16 atoms, 168 k-points, 84-point k-mesh for the optics, 251 bands, k·p interpolation between the k-points): 71 s on 16 vCPUs (Intel Xeon)."]}}